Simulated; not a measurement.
{"fragment": "H2", "formula": "H2", "covered_by": "acac*, 4 in the cell, or 2.4 a nm²", "abbreviations": {"acac": "acetylacetonate, C5H7O2"}, "face": "Ru(10-15)", "about": "Part of a network of reactions for the thermal atomic layer deposition of Ru on itself. The slab was cut from the crystal at rev-vdW-DF2's lattice (a = 2.711, c = 4.276 Å), and is 7.2 Å thick, with its lowest 50% of atoms held. It has narrow (0001) terraces, between steps of both close-packed sorts. In rev-vdW-DF2's tests of this slab with Cl, CO and an adatom, a finer k-mesh than the energies' moved an energy of adsorption by up to 0.01 eV (0.6%), a wider cell (where the site was the same) by 0.01 eV (0.6%), and more held layers by 0.13 eV (7.0%), where the percentages are of those energies' mean size.", "method": "Plane-wave PAW DFT in our DFT code. rev-vdW-DF2 made the structures and vibrations, from starts that learned potentials proposed, and r²SCAN+rVV10, optB88-vdW and RPBE are single points on those structures. optB88-vdW is close kin to rev-vdW-DF2, so their agreement shows little. RPBE has no dispersion, so it binds large fragments too weakly, to the slab and to each other. A star marks what is adsorbed. Energies are electronic, with no zero-point energy unless they say so. PET-MAD ran with D3 dispersion. The slab is Ru100, with its lowest 50 atoms held, in a cell of 1.69 nm² by 25 Å, with a dipole correction. Its k-mesh is 2×2 shifted for structures and 2×2 shifted for energies, which are extrapolated from a Gaussian smearing of 0.2 eV. Each energy had a search for lower electronic states. rev-vdW-DF2's also tested for a magnet, and the other methods have spin only where it found one. In a bond or a structure the slab's atoms are marked (s) and the layer's (l), and z is from the slab's highest atom under the layer alone. Atoms count as bonded within 1.22 times the sum of their covalent radii plus 0.1 Å, and hollows of different stacking aren't told apart. Wavenumbers are with the slab held still, so by the reduced mass the stretch of a bond to one of its atoms is too low, by up to about half where that atom is much the lighter. The layer is held still too, so the stretch of a heavy atom's bond to one of its light atoms can be several times too low. The layer's copies are spectators, and whatever the equation names is added to them. Every structure has that same count, which stay whole on the slab but are arranged anew, and its energy is taken against the layer alone, as its own search arranged it, which needn't be the lowest way. What is added can squeeze the spectators into the rest of a small cell, which can cost more than on a wide face at this coverage. Only a metal atom that is added, bare or in a complex, may bond to spectators, and not if one of its ligands is their like. Any other bond to one counts as another species, and so as another step. Whether such a layer would form, or last at a process's temperature, isn't tested here.", "the_layer_alone_in_rev-vdW-DF2": {"copies_by_their_bonds": {"C to 1 Ru (×2); O to 1 Ru; O to 2 Ru": 1, "C to 1 Ru; C to 2 Ru; O to 1 Ru (×2)": 1, "O to 2 Ru (×2)": 1, "C to 1 Ru (×3); O to 1 Ru (×2)": 1}}, "known_errors": ["Against 9 binding energies of H, O and small molecules on Ru, Rh and Ir, derived from measurements, the mean absolute error was 0.33 eV (29% of the mean size) in rev-vdW-DF2, 0.49 (43%) in r²SCAN+rVV10, 0.33 (29%) in optB88-vdW and 0.29 (25%) in RPBE. In rev-vdW-DF2, all of them were too strong. RPBE's error is mostly that of NH₃ and two alkanes, which it binds too weakly or not at all. In rev-vdW-DF2, 7 differences between them of over 0.2 eV (0.61 on average) were 25% off, and 100% had the right sign. So rev-vdW-DF2 missed our pass mark (0.2 eV and 25%, with differences under 50% off and 85% right in sign). Trends between faces are barely tested. No measured case had a halogen, a precursor or a large ligand, or was on Mo or a compound.", "That check is of clean faces. Among spectators only two values were checked, water's binding among O on Ru and CO's barrier to burning among O on Rh (with 0.44 of a layer, against the measured 0.5), and the mean absolute error was 0.18 eV (20% of the mean size) in rev-vdW-DF2, 0.33 (37%) in r²SCAN+rVV10, 0.18 (21%) in optB88-vdW and 0.27 (30%) in RPBE. These are too few for a pass.", "A lower arrangement may exist. A fragment that is no step's reactant has seldom had such a start.", "Of 161 random states and tops on covered faces, a search twice as long from another seed found one lower by over 0.1 eV for 29 (18%), by 1.12 eV at most, and only a higher one for 25. It found one for 1 of the 2 that had none.", "In 14 random cases with no spin in the narrower cells, VASP's r²SCAN+rVV10 gave the saddles' heights over their two ends within 0.008 eV of this program's on average (1.0% of their mean size), and 0.04 eV at worst."], "search": "The learned potential PET-MAD relaxed 56 starts, and then 32 changes to the lowest. The starts brought the free molecule down onto the layer or into a hole in it, or took its poses from the clean face, so a lower form may lie behind a barrier. Some were set aside, as it broke up (6 starts). Another learned potential relaxed the lowest again. DFT relaxed 5 of the proposed structures.", "reaction": "H2(g) → H2*", "its_energy_eV": {"covered": {"rev-vdW-DF2": -0.51, "r²SCAN+rVV10": -0.73, "optB88-vdW": -0.45, "RPBE": -0.09, "range": "0.64 eV, 144% of their mean size (0.28 eV without RPBE)", "signs": "agree"}, "clean": {"rev-vdW-DF2": -0.61, "r²SCAN+rVV10": -0.76, "optB88-vdW": -0.55, "RPBE": -0.41}}, "rise_from_the_clean_face_eV": {"rev-vdW-DF2": 0.09, "r²SCAN+rVV10": 0.03, "optB88-vdW": 0.1, "RPBE": 0.32, "range": "0.29 eV, 215% of their mean size (0.07 eV without RPBE)", "signs": "too near zero to tell"}, "entrance": "PET-MAD pressed the molecule through the layer onto the slab and lifted it off in several ways, and DFT relaxed only the highest point of the lowest one or two, with the height of its centre held and springs that keep its bonds from stretching far, which can raise it. A point whose layer then moved by over 0.8 Å is passed over, so the easiest way in may be lower. It lay 6.5 Å from the slab, and at -0.03 eV against the free molecule in rev-vdW-DF2. So no clear barrier over the gas was seen, but the potential may hide one further in. The layer moved by up to 0.5 Å in that relaxation, so a point further in may lie higher.", "in_rev-vdW-DF2": {"bonded": "H to 1 Ru (×2)", "bonded_on_the_clean_face": "H to 1 Ru (×2)", "bonds_to_the_slab_Å": {"H1–Ru(s)": [1.76], "H2–Ru(s)": [1.76]}, "own_bonds_Å": {"H1–H2": 0.89}, "bader_charge_e": -0.0, "bader_charges_e": {"H1": 0.01, "H2": -0.01}, "work_function_eV": {"the_layer_alone": 3.75, "with_it": 3.87}, "wavenumbers_cm-1": "272 297 378 916 1659 2546", "to_the_nearest_spectators_Å": ["H2–H(l) 2.48", "H2–H(l) 2.51", "H1–O(l) 2.78"], "structure_Å": "H1 0.00 0.00 0.98; H2 0.67 0.49 0.66; Ru(s) -0.14 -0.12 -0.77; H(l) 2.53 0.49 2.30; H(l) 0.89 2.10 2.57; O(l) -2.60 0.27 1.93"}, "notes": ["Some of the clean face's values are from a cell of another width."], "doubts": ["Some of these results are doubtful; see the notes after them."], "notes_on_the_results": {"doubts": ["On PET-MAD 6 of 56 starts of H2* broke up, so it may split where it reaches the slab, as most of those starts put it in a ready hole in the layer. Its state is only the lowest that stayed whole.", "On PET-MAD 29 of 40 starts of H2* on the clean face broke up, so it may split as it lands. Its state is only the lowest that stayed whole."]}, "run_times": ["a search for a fragment's layers with the learned potential PET-MAD (240 atoms): 7,437 s on 16 vCPUs (AMD EPYC).", "anneals by molecular dynamics, and relaxations with a learned potential, and not DFT (156 atoms): 114 s on one shared H100.", "relaxations with a learned potential, and not DFT, 2 runs (156 to 158 atoms): 2 to 3 s each on one shared H100.", "rev-vdW-DF2 relaxation of a slab in our DFT code, 9 runs (156 to 158 atoms): 517 to 2,516 s each on 16 vCPUs (AMD EPYC, Intel Xeon).", "rev-vdW-DF2 single point on a slab in our DFT code, with a search for lower electronic states, 6 runs (156 to 158 atoms): 94 to 2,216 s each on 16 vCPUs (AMD EPYC, Intel Xeon).", "a search for a fragment's poses with the learned potential PET-MAD (102 atoms): 306 s on 16 vCPUs (AMD EPYC).", "a search for a fragment's poses among spectators with the learned potential PET-MAD (158 atoms): 3,405 s on 16 vCPUs (Intel Xeon).", "r²SCAN+rVV10 single point on a slab in our DFT code, with a search for lower electronic states, 4 runs (156 to 158 atoms): 373 to 511 s each on 16 vCPUs (AMD EPYC, Intel Xeon).", "optB88-vdW single point on a slab in our DFT code, with a search for lower electronic states, 4 runs (156 to 158 atoms): 73 to 108 s each on 16 vCPUs (AMD EPYC, Intel Xeon).", "RPBE single point on a slab in our DFT code, with a search for lower electronic states, 4 runs (156 to 158 atoms): 80 to 115 s each on 16 vCPUs (AMD EPYC, Intel Xeon).", "rev-vdW-DF2 force constants of an adsorbate by finite differences in our DFT code (158 atoms): 416 s on 16 vCPUs (AMD EPYC).", "rev-vdW-DF2 relaxation with a molecule's height held in our DFT code, with the learned potential PET-MAD choosing the steps, 2 runs (158 atoms): 1,010 to 1,118 s each on 16 vCPUs (Intel Xeon)."]}